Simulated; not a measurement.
{"formula": "Ca2(O2)F2", "space_group": "C2/m", "property": "lattice thermal conductivity", "of": {"temperature_K": 300}, "method": {"name": "the phonons' Boltzmann equation with three-phonon, four-phonon and isotope scattering, and wave-like tunnelling between branches, on forces from r²SCAN", "program": "The DFT code, phono3py 4.13 and FourPhonon 1.3, with our own scripts for the force constants", "known_error": "In our test of r²SCAN near 300 K on 44 crystals that are bonded in three dimensions, it lay typically 13% above single crystals' measured values and 50% above polycrystals', and one in ten was off by a factor of 2."}, "notes": ["The crystal is taken as perfectly ordered, and any mixing of its elements on one kind of site, as in a solid solution, would usually lower the conductivity, and greatly if their masses differ widely.", "The conductivity is a mean over directions, for the perfect lattice as it is at 0 K, whether or not that survives to this temperature.", "The force constants were fitted to the forces in 244 randomly displaced supercells, with Born charges found by perturbation theory with r²SCAN.", "The strongest bonds set the cubic forces' share, which says little of a loosely held atom.", "The carriers' medians are weighted by the heat that each mode carries, and that of the free path needn't be the product of the other two. These medians follow whichever modes still carry the heat, so more scattering can raise them.", "Branches are counted from the lowest at each wavevector.", "The phonons' mesh has 2,106 wavevectors, and a listed mode's share of the heat is that of all its equivalent wavevectors together. The modes nearest Γ also stand for the longer waves that the mesh misses, so their shares, and those of the lowest frequencies, depend on the mesh.", "Tunnelling between branches is in the conductivity, and is left out of the shares of the heat and of the medians.", "Wavevectors q are in the reciprocal axes of the conventional cell.", "The remaining notes are on the crystal's structure and ground state.", "The gap in r²SCAN is typically 20 to 30% too narrow, by our tests."], "structure": {"cell": {"a": 6.399, "b": 3.93, "c": 6.289, "beta": 97.87}, "sites": [["Ca", "4i", 0.2046, 0, 0.254], ["O", "4i", 0.4294, 0, 0.5849], ["F", "4i", 0.1573, 0, 0.8716]], "relaxed_in": "r²SCAN", "starting_structure": "a calculated one from the Open Quantum Materials Database"}, "values": {"conductivity_W_per_m_K": 9.5, "conductivity_by_axis_W_per_m_K": {"a": 9.8, "b": 9.8, "c": 8.7}, "principal_conductivities_W_per_m_K": [8.2, 9.8, 10], "isotopically_pure_conductivity_W_per_m_K": 9.6, "conductivity_in_100_nm_grains_W_per_m_K": 7.3, "conductivity_by_axis_within_one_100_nm_grain_W_per_m_K": {"a": 7.7, "b": 7.3, "c": 6.8}, "frequency_below_which_heat_is_carried_in_100_nm_grains_cm-1": {"50%": 143, "90%": 268}, "percent_of_heat_by_the_lowest_three_branches_in_100_nm_grains": 61, "lattice_thermal_diffusivity_mm2_per_s": 3.6, "isochoric_heat_capacity_MJ_per_m3_K": 2.65, "heat_carriers": {"median_free_path_nm": 13, "median_speed_km_per_s": 3.6, "median_lifetime_ps": 3.3, "percent_of_heat_capacity_that_carries_half_the_heat": 2.8}, "frequency_below_which_heat_is_carried_cm-1": {"50%": 117, "90%": 253}, "percent_of_heat_by_frequency_cm-1": {"0 to 50": 18, "50 to 100": 25, "100 to 150": 19, "150 to 200": 16, "200 to 250": 10, "250 to 300": 7, "over 300": 4}, "percent_of_heat_by_branch": {"1": 19, "2": 28, "3": 22, "4": 6, "5": 8, "6": 4, "7 to 18": 13}, "modes_that_carry_the_most_heat": [{"branch": 2, "at": "q = (0, 1/13, 0)", "equivalent_wavevectors": 2, "frequency_cm-1": 29, "speed_km_per_s": 4.4, "lifetime_ps": 140, "percent_of_heat": 3.1}, {"branch": 2, "at": "q = (1/9, 0, 1/9)", "equivalent_wavevectors": 2, "frequency_cm-1": 40, "speed_km_per_s": 4.5, "lifetime_ps": 100, "percent_of_heat": 1.6}, {"branch": 3, "at": "q = (1/9, 1/13, 0)", "equivalent_wavevectors": 4, "frequency_cm-1": 62, "speed_km_per_s": 7.2, "lifetime_ps": 14, "percent_of_heat": 1.3}, {"branch": 3, "at": "q = (0, 1/13, 1/9)", "equivalent_wavevectors": 4, "frequency_cm-1": 63, "speed_km_per_s": 7.1, "lifetime_ps": 14, "percent_of_heat": 1.3}, {"branch": 1, "at": "q = (1/9, 0, 0)", "equivalent_wavevectors": 2, "frequency_cm-1": 24, "speed_km_per_s": 4.2, "lifetime_ps": 76, "percent_of_heat": 1.3}, {"branch": 1, "at": "q = (0, 0, 1/9)", "equivalent_wavevectors": 2, "frequency_cm-1": 24, "speed_km_per_s": 4.2, "lifetime_ps": 69, "percent_of_heat": 1.2}, {"branch": 3, "at": "q = (1/9, 0, 0)", "equivalent_wavevectors": 2, "frequency_cm-1": 40, "speed_km_per_s": 6.8, "lifetime_ps": 24, "percent_of_heat": 1.1}, {"branch": 3, "at": "q = (0, 1/13, 0)", "equivalent_wavevectors": 2, "frequency_cm-1": 45, "speed_km_per_s": 6.9, "lifetime_ps": 18, "percent_of_heat": 1.0}], "heat_capacity_weighted_anharmonic_linewidth_percent_of_frequency": 1.9, "cubic_forces_at_classical_thermal_displacements_percent_of_harmonic": 22, "four_phonon_percent_of_heat_carrying_phonons_scattering": 10, "tunnelling_percent_of_conductivity": 4}, "ground_state": {"method": "r²SCAN", "program": "dft", "energy_above_hull_meV_per_atom": 5, "magnetic_order": "none"}, "notes_on_the_results": {"notes": ["The direction of the lowest principal value lies 27° from c.", "The conductivity would be 12% higher without four-phonon scattering, and 1% lower in the relaxation-time approximation.", "Our own correction for the longest sound waves, which phono3py's mesh samples poorly, gives 8% of the conductivity.", "The grains' walls are taken to scatter every phonon. The conductivity in grains includes 0.42 W/(m K) of tunnelling, which was calculated again with the walls' scattering added to the modes' widths. The values by axis within one grain include tunnelling.", "Tunnelling isn't calculated again for the mean values without four-phonon scattering and with one isotope of each element, but is held at 0.41 W/(m K).", "By the fitted force constants, the lowest optical mode at Γ is 146 cm⁻¹, moving the atoms mostly along b, with 73% of its kinetic energy on Ca, 14% on F and 14% on O; and the lowest mode of the waves that double the cell, at q = (0, 0, 1/2), is 95 cm⁻¹, moving the atoms mostly along a, with 61% of its kinetic energy on Ca, 26% on O and 13% on F. A mode can be low because its atoms are heavy, so these shares needn't show which atom is held most loosely.", "A separate calculation of its harmonic spectrum, by frozen waves, found no imaginary mode at its own wavevectors."]}, "run_times": {"this_property": ["Drawing of randomly displaced supercells: 2 s on 4 vCPUs (Intel Xeon).", "r²SCAN single point, 248 runs: from 4 s (18 atoms, 2×2×2 k-mesh) to 15 s (30 atoms, 16 k-points) on 4 vCPUs (AMD EPYC), summing to 31 min.", "r²SCAN DFPT permittivity and Born charges with their ground state (6 atoms, 108 k-points, further k-points of its own for the field's response): 12 s on 4 vCPUs (AMD EPYC).", "phono3py and FourPhonon, phonon Boltzmann transport with three-phonon scattering and randomly sampled four-phonon processes, after a fit of force constants to given forces (6 atoms, 2,106 three-phonon q-points): 8.8 min on 16 vCPUs (AMD EPYC).", "Together these used 4.4 vCPU-hours."]}}